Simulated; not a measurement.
{"formula": "V3NiIr2Ga2Al", "space_group": "Amm2", "property": "magnetic ground state among collinear orders", "method": {"name": "r²SCAN", "program": "dft", "known_error": "On metals of V to Ni other than oxides and halides in our tests, it told rightly whether a magnet has a net moment or is an antiferromagnet in 82 of 96, made strong magnets' net moments 14% too large on average, and gave moments to 13 of 22 that have no magnetic order. Its competing phases and elements may have used any of our builds. Put on one zero, their energies agreed within 0.13 meV per atom in nine of ten, but about one magnetic run in fifty ended in another state."}, "notes": ["The moments are spins alone, and a site's is that within a sphere whose radius is about 0.4 of its atom's shortest bond.", "A label such as V1 counts that element's sites, in the structure's order.", "The values with spin–orbit coupling rest on a further run, with no atom moved and the spins started along c. All the others leave it out.", "Plain r²SCAN's moments in the antiferromagnetic metals that we tested were about right where the measured ones are large, but 1 to 2 μB too high where those are about 2 μB or less. Plain r²SCAN also gives moments, small or large, to many metals that have no magnetic order."], "caution": "Some of these results are doubtful; see the notes after them.", "structure": {"cell": {"a": 2.788, "b": 12.332, "c": 7.117}, "sites": [["V", "2a", 0, 0, 0], ["V", "4d", 0, 0.1875, 0.4477], ["Ni", "2a", 0, 0, 0.6346], ["Ir", "4e", 0.5, 0.1633, 0.1337], ["Ga", "4e", 0.5, 0.1412, 0.7699], ["Al", "2b", 0.5, 0, 0.3565]], "relaxed_in": "r²SCAN", "starting_structure": "a calculated one from the Open Quantum Materials Database"}, "values": {"magnetic_order": "antiferromagnetic", "kind_of_order_is_decided_in_this_method": true, "net_moment_μB_per_formula_unit": 0.0, "site_moments_μB": {"V1": [0.6, -0.6], "V2": [0.87, -0.87]}, "with_spin_orbit": {"sizes_of_spin_moments_μB": {"V": {"from": 0.59, "to": 0.88}}}, "without_it_on_the_same_k_points": {"sizes_of_spin_moments_μB": {"V": {"from": 0.6, "to": 0.87}}}, "list_of_orders": [{"order": "the ground state's order (spins opposed in all of the V1–V1 pairs at 2.77 Å, all of the V2–V2 pairs at 2.77 Å, all of the V1–V2 pairs at 3.87 Å, none of the V2–V2 pairs at 3.87 Å and none at 4.62 Å)", "energy_meV_per_magnetic_atom": -13.8}, {"order": "spins opposed in all of the V1–V1 pairs at 2.77 Å, all of the V2–V2 pairs at 2.77 Å, none of the V1–V2 pairs at 3.87 Å, all of the V2–V2 pairs at 3.87 Å and none at 4.62 Å", "energy_meV_per_magnetic_atom": -11.6}, {"order": "spins opposed in all of the V2–V2 pairs at 2.77 Å, none at 3.87 Å and all at 4.62 Å (0.8 μB on only 2/3 of the V)", "energy_meV_per_magnetic_atom": -10.8}, {"order": "parallel spins (0.2 μB on only 2/3 of the V)", "energy_meV_per_magnetic_atom": 0}]}, "ground_state": {"method": "r²SCAN", "program": "dft", "energy_above_hull_meV_per_atom": 102}, "notes_on_the_results": {"notes": ["By their coarse meshes of k-points, the list's energies can be several meV off.", "Spins are opposed in all of the V1–V1 pairs at 2.79 Å and in all of the V2–V2 pairs at 2.79 Å.", "This is the lowest state found from 11 collinear starts. The list's distances and energies, per V, are from rougher runs with fewer k-points, on the structure relaxed from parallel spins. With the two compared states relaxed and with the full k-points, this state lies 16.7 meV per V below the state without moments. The list leaves out further states, from −7.6 up."]}}